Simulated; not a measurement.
{"formula": "Mg2PuOsO8", "space_group": "Cmmm", "property": "band gap", "method": {"name": "HSE06, without phonons or spin–orbit coupling", "program": "dft", "known_error": "We have no test on such magnets, and in our tests on four magnetic dioxides of actinides HSE06 missed the measured gap by 0.3 eV on average."}, "notes": ["Whether the gap is direct is judged in the zone of the magnetic cell, which is twice as large as the crystal's primitive cell and folds its bands.", "HSE06 with spin–orbit coupling isn't set up here for magnets.", "Spin–orbit coupling, which is left out, splits a partly filled f shell, and may change this gap markedly.", "The remaining notes are on the crystal's structure and ground state.", "A partly filled 5f shell has several states in r²SCAN, and a calculation can end in one that is up to 0.1 eV per atom above the lowest, with another gap and another ranking of the magnetic orders.", "r²SCAN puts the filled 5f levels of plutonium too high and the empty ones too low, so the real gap may be much wider than r²SCAN's, as it was by 1.5 to 2 eV in our tests of three dioxides.", "r²SCAN can choose the wrong magnetic order, or give one to a crystal that really has none."], "caution": "Some of these results are doubtful; see the notes after them.", "values": {"band_gap_eV": 1.27, "gap_type": "indirect", "least_direct_gap_eV": 1.39, "band_gap_with_spin_orbit_eV": null}, "structure": {"cell": {"a": 6.454, "b": 6.64, "c": 6.525}, "sites": [["Mg", "4k", 0, 0, 0.2616], ["Pu", "2b", 0.5, 0, 0], ["Os", "2c", 0.5, 0, 0.5], ["O", "4g", 0.1995, 0, 0], ["O", "4h", 0.2179, 0, 0.5], ["O", "8n", 0, 0.3069, 0.2839]], "relaxed_in": "r²SCAN", "starting_structure": "a calculated one from the Alexandria database"}, "ground_state": {"method": "r²SCAN", "program": "dft", "energy_above_hull_meV_per_atom": 30, "band_gap_eV": 0.12, "magnetic_order": "antiferromagnetic"}, "notes_on_the_results": {"notes": ["HSE06 can hold up moments and open a false gap in a compound of a 4d or 5d metal that is really a metal, as many ruthenates and molybdates are.", "The remaining notes are on the crystal's structure and ground state.", "The ground state's moments on plutonium are the spins alone, without the orbital moments that spin–orbit coupling brings. The real moments on plutonium, and their order, may be quite different, or they may vanish.", "In its magnetic order, a distortion shifts atoms by up to 0.01 Å, which is averaged out in the structure that is given.", "The ground state leaves out spin–orbit coupling, which is strong on Os, and can change or remove the moments, and with them the order and any gap.", "A further run with spin–orbit coupling ended with markedly other moments than the ground state's, which may or may not be the coupling's doing."]}, "run_times": {"this_property": ["HSE06 single point with band energies, 2 runs (24 atoms, 30 k-points, bands at 7 k-points, spin-polarised): 6.0 to 8.7 min each on 16 vCPUs (Intel Xeon).", "PBEsol+U single point, 2 runs (24 atoms, 18 k-points, spin-polarised): 18 to 25 s each on 4 vCPUs (Intel Xeon).", "PBEsol+U search for the lowest filling of the orbitals (24 atoms, 18 k-points, spin-polarised, light settings): 2.1 min on 4 vCPUs (Intel Xeon).", "Together these used 4.1 vCPU-hours."]}}